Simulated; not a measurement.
{"formula": "Ba2MnScSe5", "space_group": "Cmc2_1", "property": "plasma frequency and Fermi velocity", "method": {"name": "r²SCAN+rVV10", "program": "The DFT code and BoltzTraP2 26.3.1", "known_error": "In our tests on 28 metals, its plasma frequencies missed the measured ones by 13% in the median and were mostly too high, most of all in the magnets Fe and FeSn, at 1.7 and 2.6 times the measured."}, "notes": ["BoltzTraP2 interpolated the bands from 551 irreducible k-points. The sums over the Fermi surface are at 300 K, without spin–orbit coupling. The plasma frequency is Drude's, unscreened. All electrons are taken to have one mean free path λ, which isn't calculated. Correlations that make electrons heavier are left out.", "These are the figures of the magnetic order that is given, and can change much with that order.", "The remaining notes are on the crystal's structure and ground state.", "Without a U, r²SCAN+rVV10 can turn an insulating sulfide or selenide with moments into a metal, as r²SCAN did GaV₄S₈ in our tests, though most such metals had no gap in HSE06 either.", "r²SCAN+rVV10 can give a metal moments that are too large, or that the real one lacks, and can choose the wrong order."], "values": {"plasma_frequency_eV": 1.12, "rms_fermi_velocity_1e5_m_per_s": 2.24, "resistivity_times_mean_free_path_1e-16_ohm_m2": 90.3, "lowest_plasma_frequency_eV": 0.43, "highest_plasma_frequency_eV": 1.66, "resistivity_times_mean_free_path_along_best_axis_1e-16_ohm_m2": 41.3, "resistivity_times_mean_free_path_along_worst_axis_1e-16_ohm_m2": 584, "spin_polarisation_of_current_percent": 100}, "structure": {"cell": {"a": 4.166, "b": 18.368, "c": 13.061}, "sites": [["Ba", "4a", 0, 0.129, 0], ["Ba", "4a", 0, 0.1235, 0.3662], ["Mn", "4a", 0, 0.4414, 0.1122], ["Sc", "4a", 0, 0.2027, 0.7006], ["Se", "4a", 0, 0.0451, 0.7104], ["Se", "4a", 0, 0.2999, 0.3339], ["Se", "4a", 0, 0.312, 0.0559], ["Se", "4a", 0, 0.3434, 0.6841], ["Se", "4a", 0, 0.4994, 0.9487]], "relaxed_in": "r²SCAN+rVV10", "starting_structure": "a calculated one from the Alexandria database"}, "ground_state": {"method": "r²SCAN+rVV10", "program": "dft", "energy_above_hull_meV_per_atom": 48, "magnetic_order": "ferromagnetic"}, "notes_on_the_results": {"notes": ["The plasma frequency is 1.66 eV along a, 0.92 along c and 0.43 along b, with a root mean square of 1.12.", "The resistivity times λ is 41.3 × 10⁻¹⁶ Ω m² along a, 138 along c and 584 along b, with a harmonic mean of 90.3.", "The mean plasma frequency is 1.12 eV for the majority spin and 0.00 eV for the minority spin, which add in squares. In these sums the two spins have 0.27 and 0.00 states per eV and atom. With one relaxation time, the current's spin polarisation is 100%, in favour of the majority spin."]}, "run_times": {"this_property": ["r²SCAN+rVV10 single point with band energies, 8 runs (18 atoms, 192 k-points, spin-polarised): from 66 s (bands at 44 k-points) to 4.8 min (bands at 320 k-points) on 16 vCPUs (AMD EPYC), summing to 28 min.", "BoltzTraP2, band interpolation and Boltzmann transport, 4 runs (18 atoms, 10 bands): from 3 s (44 irreducible k-points) to 7 s (551 irreducible k-points) on 4 vCPUs (AMD EPYC), summing to 18 s.", "Together these used 7.5 vCPU-hours."]}}